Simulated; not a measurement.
{"formula": "BaMo2O2(P2O7)2", "space_group": "P2_1/c", "property": "effective masses", "method": {"name": "r²SCAN+U without spin–orbit coupling or phonons, as the bare bands' conductivity masses, averaged over each edge's carriers at 300 K", "program": "The DFT code and BoltzTraP2 26.3.1"}, "notes": ["A carrier's mass is the harmonic mean over directions.", "The distance to the next band is the least at one k-point, among the states within 0.1 eV of the edge.", "The moments are held in their order, which a real crystal may have lost at 300 K. Another order, even of nearly the same energy, can halve or double a heavy mass.", "Values are capped at 50 mₑ. A heavier mass is only rough, and the interpolation's noise can make it far too light.", "These masses can depend strongly on the U, and with the same U two codes differed by a quarter in one of our tests. Real carriers in such a crystal may hop as small polarons, which are left out.", "Coordinates of k are in the reciprocal axes of the conventional cell.", "The remaining notes are on the crystal's structure and ground state.", "A real form can lie above another if it is made at high pressure or temperature. DFT can also misrank two forms, as r²SCAN puts rutile above anatase, and hcp Co above bcc.", "The gap in r²SCAN+U may be too narrow, but a U on Mo or W can also open a gap in a crystal that is really a metal.", "r²SCAN+U can choose the wrong magnetic order, or give one to a crystal that really has none.", "A U can give moments to a compound with one d electron that really has none, as it does the metal SrVO₃, and VO₂, whose ions really pair."], "caution": "Some of these results are doubtful; see the notes after them.", "structure": {"cell": {"a": 6.482, "b": 12.419, "c": 9.184, "beta": 123.85}, "sites": [["Ba", "2a", 0, 0, 0], ["Mo", "4e", 0.4601, 0.1895, 0.6601], ["P", "4e", 0.1238, 0.6931, 0.9338], ["P", "4e", 0.3447, 0.5556, 0.2499], ["O", "4e", 0.1547, 0.211, 0.6627], ["O", "4e", 0.1802, 0.5297, 0.3086], ["O", "4e", 0.1824, 0.5863, 0.0459], ["O", "4e", 0.1884, 0.6719, 0.8001], ["O", "4e", 0.2753, 0.7165, 0.5594], ["O", "4e", 0.326, 0.1542, 0.4516], ["O", "4e", 0.4664, 0.1474, 0.1517], ["O", "4e", 0.4938, 0.5387, 0.7419]], "relaxed_in": "r²SCAN+U (U = 2.7 eV on Mo)", "starting_structure": "a measured one from the Crystallography Open Database"}, "values": {"electron_mass_mₑ": 6.9, "electron_masses_by_direction_mₑ": {"normal to the bc plane": 3.2, "along c": 8.0, "along b": "over 50"}, "electron_density_of_states_mass_mₑ": 6.0, "effective_density_of_conduction_states_at_300_K_per_cm3": 3.7e+20, "conduction_bottom_at": "zone-boundary point k = (0.5, 0, 0)", "distance_to_the_next_conduction_band_of_its_spin_eV": 0.02, "hole_mass_mₑ": 12, "hole_masses_by_direction_mₑ": {"at 5° from a": 4.4, "at 5° from the normal to the ab plane": 42, "along b": "over 50"}, "hole_density_of_states_mass_mₑ": 10, "effective_density_of_valence_states_at_300_K_per_cm3": 8.3e+20, "valence_top_at": "zone-boundary point k = (0, 0.5, 0)", "distance_to_the_next_valence_band_of_its_spin_eV": 0.0}, "ground_state": {"method": "r²SCAN+U", "program": "dft", "energy_above_hull_meV_per_atom": 6, "magnetic_order": "antiferromagnetic", "kind_of_order_is_decided_in_this_method": false}, "notes_on_the_results": {"notes": ["Electrons, whose edge lies at the zone-boundary point k = (0.5, 0, 0): 3.24 mₑ normal to the bc plane, 8.02 along c and over 15000 along b, with a harmonic mean of 6.92. Their density-of-states mass, with all bands and valleys, is 6.04 mₑ. At the edge's own wavevector, the next band of its spin lies 0.18 eV higher. Among the states within 0.1 eV of the edge, that vertical distance falls to about 0.02 eV.", "Holes, whose edge lies at the zone-boundary point k = (0, 0.5, 0): 4.42 mₑ at 5° from a, 41.9 at 5° from the normal to the ab plane and 160 along b, with a harmonic mean of 11.7. Their density-of-states mass, with all bands and valleys, is 10.3 mₑ. At the edge's own wavevector, the next band of its spin lies 0.07 eV lower. Among the states within 0.1 eV of the edge, that vertical distance falls to zero.", "HSE06 puts the conduction bottom at zone-boundary point k = (0.5, 0.5, 0), so the electrons' masses may differ from these.", "The remaining notes are on the crystal's structure and ground state.", "The crystal lies 6 meV per atom above another structure of this formula, one from the Materials Project in space group P2_1/c too but with its atoms arranged differently.", "The magnetic order is undecided, since the lowest states are too close to rank with confidence.", "The gap depends on the order: in r²SCAN+U and on the same k-points, another state, with a net moment of 1.0 μB per formula unit, has a gap that is 0.06 eV narrower."], "on_the_method": {"known_error": "We have no test on magnets or on bands as narrow as its electrons' and holes', whose masses depend strongly on the functional and the U, and whose real carriers often hop as small polarons."}}, "run_times": {"this_property": ["r²SCAN+U single point with band energies, 6 runs (46 atoms, 60 k-points, spin-polarised): from 74 s (bands at 1 k-point) to 7.2 min (bands at 320 k-points) on 16 vCPUs (AMD EPYC), summing to 26 min.", "BoltzTraP2, band interpolation and Boltzmann transport (46 atoms, 12 bands, 256 irreducible k-points): 7 s on 4 vCPUs (AMD EPYC).", "Together these used 7.1 vCPU-hours."]}}